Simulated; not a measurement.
{"formula": "C17H16N2O5", "space_group": "Cc", "property": "effective masses", "method": {"name": "r²SCAN+rVV10 without spin–orbit coupling or phonons, as the bare bands' conductivity masses, averaged over each edge's carriers at 300 K", "program": "The DFT code and BoltzTraP2 26.3.1"}, "notes": ["A carrier's mass is the harmonic mean over directions.", "The distance to the next band is the least at one k-point, among the states within 0.1 eV of the edge.", "A density-of-states mass gives the effective density of states at 300 K, and can lie under the conductivity mass where a band isn't parabolic.", "Values are capped at 50 mₑ. A heavier mass is only rough, and the interpolation's noise can make it far too light.", "Coordinates of k are in the reciprocal axes of the conventional cell."], "caution": "Some of these results are doubtful; see the notes after them.", "structure": {"cell": {"a": 17.337, "b": 11.55, "c": 7.499, "beta": 94.56}, "sites": [["C", "4a", 0, 0.0112, 0], ["C", "4a", 0.0005, 0.1169, 0.4758], ["C", "4a", 0.104, 0.3543, 0.1902], ["C", "4a", 0.1104, 0.472, 0.2267], ["C", "4a", 0.1664, 0.2837, 0.2417], ["C", "4a", 0.1764, 0.5206, 0.314], ["C", "4a", 0.1906, 0.1318, 0.8309], ["C", "4a", 0.2226, 0.1996, 0.7035], ["C", "4a", 0.234, 0.3306, 0.3262], ["C", "4a", 0.2384, 0.4492, 0.3624], ["C", "4a", 0.2376, 0.067, 0.9523], ["C", "4a", 0.302, 0.2535, 0.3783], ["C", "4a", 0.3031, 0.2048, 0.6969], ["C", "4a", 0.3174, 0.0718, 0.9447], ["C", "4a", 0.3507, 0.1407, 0.8193], ["C", "4a", 0.3726, 0.277, 0.2708], ["C", "4a", 0.4352, 0.3143, 0.4115], ["H", "4a", 0.0371, 0.1353, 0.3671], ["H", "4a", 0.026, 0.1591, 0.596], ["H", "4a", 0.0511, 0.3197, 0.1247], ["H", "4a", 0.1284, 0.1294, 0.8359], ["H", "4a", 0.1623, 0.1914, 0.2162], ["H", "4a", 0.1787, 0.3874, 0.8409], ["H", "4a", 0.185, 0.2492, 0.6098], ["H", "4a", 0.2122, 0.0137, 0.0512], ["H", "4a", 0.2908, 0.4846, 0.4296], ["H", "4a", 0.2843, 0.1628, 0.3636], ["H", "4a", 0.3611, 0.3432, 0.1688], ["H", "4a", 0.355, 0.0214, 0.0373], ["H", "4a", 0.3907, 0.1982, 0.2065], ["H", "4a", 0.4129, 0.143, 0.8153], ["H", "4a", 0.4432, 0.3487, 0.9368], ["H", "4a", 0.493, 0.2835, 0.3909], ["O", "4a", 0.051, 0.067, 0.079], ["O", "4a", 0.0499, 0.3503, 0.7161], ["O", "4a", 0.4155, 0.2667, 0.5715], ["O", "4a", 0.4361, 0.4397, 0.4156], ["O", "4a", 0.4938, 0.0083, 0.0669], ["N", "4a", 0.0468, 0.4519, 0.6665], ["N", "4a", 0.3319, 0.2774, 0.5667]], "relaxed_in": "r²SCAN+rVV10", "starting_structure": "a measured one from the Crystallography Open Database"}, "values": {"electron_mass_mₑ": "over 50", "electron_masses_by_direction_mₑ": {"normal to the ab plane": "over 50", "along a": "over 50", "along b": "over 50"}, "electron_density_of_states_mass_mₑ": 24, "effective_density_of_conduction_states_at_300_K_per_cm3": 3e+21, "conduction_bottom_at": "zone-boundary point k = (1, 0, 0)", "distance_to_the_next_conduction_band_eV": 0.0, "hole_mass_mₑ": 18, "hole_masses_by_direction_mₑ": {"along c": 6.6, "along b": "over 50", "normal to the bc plane": "over 50"}, "hole_density_of_states_mass_mₑ": 14, "effective_density_of_valence_states_at_300_K_per_cm3": 1.4e+21, "valence_top_at": "near k = (0.45, 0, −0.28)", "distance_to_the_next_valence_band_eV": 0.0}, "ground_state": {"method": "r²SCAN+rVV10", "program": "dft", "energy_above_hull_meV_per_atom": 329, "magnetic_order": "none"}, "notes_on_the_results": {"notes": ["The conduction band comes within 0.02 eV of its bottom at a point near k = (1, 0, −0.27) too.", "Electrons, whose edge lies at the zone-boundary point k = (1, 0, 0): 89 mₑ normal to the ab plane, 310 along a and 630 along b, with a harmonic mean of 190. Their band comes within 0.02 eV of that edge at a point near k = (1, 0, −0.27), where the gap counts as direct. Their density-of-states mass, with all bands and valleys, is 24.0 mₑ. At the edge's own wavevector, the next band lies 0.05 eV higher. Among the states within 0.1 eV of the edge, that vertical distance falls to zero.", "The valence band comes within 0.02 eV of its top at a point near k = (1, 0, −0.27) too.", "Holes, whose edge lies at a point near k = (0.45, 0, −0.28): 6.57 mₑ along c, 72 along b and over 760 normal to the bc plane, with a harmonic mean of 17.9. Their band comes within 0.02 eV of that edge at a point near k = (1, 0, −0.27), where the gap counts as direct. Their density-of-states mass, with all bands and valleys, is 14.5 mₑ. At the edge's own wavevector, the next band lies 0.17 eV lower. Among the states within 0.1 eV of the edge, that vertical distance falls to zero.", "A check of the slopes at some points suggests that the interpolation makes the holes about 10% too heavy.", "The remaining notes are on the crystal's structure and ground state.", "Its volume ends 6% smaller than in the measured structure from which it began. The calculation leaves out thermal and zero-point expansion.", "In our tests on crystals of molecules, so narrow a gap in r²SCAN+rVV10 was typically 25 to 40% narrower than HSE06's, which may itself be too narrow."], "on_the_method": {"known_error": "We have no test on crystals of molecules or on bands as narrow as its electrons' and holes', whose masses depend strongly on the functional, and whose real carriers often hop as small polarons."}}, "run_times": {"this_property": ["r²SCAN+rVV10 single point with band energies, 7 runs (80 atoms, 12 k-points): from 13 s (bands at 1 k-point) to 5.5 min (bands at 320 k-points) on 16 vCPUs, summing to 17 min.", "BoltzTraP2, band interpolation and Boltzmann transport (80 atoms, 4 bands, 496 irreducible k-points): 12 s on 4 vCPUs (AMD EPYC).", "Together these used 4.6 vCPU-hours."]}}